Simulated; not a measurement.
{"formula": "MgAl2Si2", "space_group": "P-3m1", "property": "vacancy", "of": {"defect": "Al vacancy", "charge": 0}, "method": {"name": "r²SCAN supercell, relaxed in a fixed cell", "program": "dft", "known_error": "In 25 pure metals the vacancy's energy was 0.3 eV from the measured one on average and up to 1.1 eV off; no alloy or metallic compound was checked, and of magnetic compounds only two oxides, whose O vacancies were 0.3 and 0.9 eV too high."}, "notes": ["It is in a supercell of 50 atoms that repeats every 9.7 Å.", "Its cell was run without spin, so no moment was looked for. The defect shifts the Fermi level of so small a cell, so the energy can lie 0.5 eV above a lone defect's."], "caution": "Some of these results are doubtful; see the notes after them.", "values": {"formation_energy_with_its_atom_put_in_its_element_eV": 1.63, "the_same_with_no_atom_moved_eV": 1.91, "element_as": "fcc Al (space group Fm-3m)", "change_of_net_moment_muB": null}, "structure": {"cell": {"a": 4.065, "c": 6.668}, "sites": [["Mg", "1a", 0, 0, 0], ["Al", "2d", "1/3", "2/3", 0.3661], ["Si", "2d", "1/3", "2/3", 0.7543]], "relaxed_in": "r²SCAN", "starting_structure": "a calculated one from the Materials Project"}, "ground_state": {"method": "r²SCAN", "program": "dft", "energy_above_hull_meV_per_atom": 38, "magnetic_order": "none"}, "notes_on_the_results": {"notes": ["Relaxing moves the nearest atoms: 4 Si by between 0.12 Å inwards and 0.12 Å outwards; 3 Al by 0.13 Å inwards.", "A learned potential (PET-OMat) gave DFT its first guess. It also pushed the atoms around this vacancy to look for other minima, and the lowest that it reached in that way led DFT to a higher form. Also relaxed: the same site from a pushed guess, 0.33 eV higher (its largest move is Si's 0.81 Å and its shortest new contact is Si–Si at 2.59 Å). That comparison is only on the relaxation's coarser k-points.", "The crystal lies above a mixture that has elemental Al, so Al's chemical potential in it may be above the element's, which would raise the energy by as much."]}, "run_times": {"this_property": ["The learned potential PET-OMat, relaxations of a supercell with a vacancy (49 atoms, 1 defect position): 28 s on 16 vCPUs (AMD EPYC).", "r²SCAN relaxation in a fixed cell, 3 runs (3×3×3 k-mesh): from 39 s (49 atoms, 7 steps) to 85 s (50 atoms, 4 steps) on 16 vCPUs (Intel Xeon), summing to 3.2 min.", "r²SCAN single point, 3 runs: from 24 s (5 atoms, 1,800 k-points) to 4.9 min (49 atoms, 180 k-points) on 16 vCPUs (Intel Xeon), summing to 6.3 min.", "r²SCAN single point (5 atoms, 270 k-points): 12 s on 4 vCPUs (Intel Xeon).", "Together these used 2.7 vCPU-hours.", "Its runs, timed or not, include those on the perfect crystal, but not any shared ones behind its element's energy."]}}